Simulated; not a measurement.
{"formula": "CoInTaS3", "space_group": "P2_1/m", "property": "plasma frequency and Fermi velocity", "method": {"name": "r²SCAN", "program": "The DFT code and BoltzTraP2 26.3.1", "known_error": "In our tests on 28 metals, its plasma frequencies missed the measured ones by 13% in the median and were mostly too high, most of all in the magnets Fe and FeSn, at 1.7 and 2.6 times the measured."}, "notes": ["BoltzTraP2 interpolated the bands from 648 irreducible k-points. The sums over the Fermi surface are at 300 K, without spin–orbit coupling. The plasma frequency is Drude's, unscreened. All electrons are taken to have one mean free path λ, which isn't calculated. Correlations that make electrons heavier are left out.", "These are the figures of the magnetic order that is given, and can change much with that order.", "The remaining notes are on the crystal's structure and ground state.", "Without a U, r²SCAN can turn an insulating sulfide or selenide with moments into a metal, as r²SCAN did GaV₄S₈ in our tests, though most such metals had no gap in HSE06 either.", "r²SCAN can give a metal moments that are too large, or that the real one lacks, and can choose the wrong order.", "r²SCAN puts the magnetic metals Cr, Fe and Co too low in energy beside many of their compounds, so this crystal's energy above the hull may be too high."], "caution": "Some of these results are doubtful; see the notes after them.", "structure": {"cell": {"a": 7.926, "b": 3.448, "c": 9.951, "beta": 116.52}, "sites": [["Co", "2e", 0.0793, 0.25, 0.1065], ["In", "2e", 0.322, 0.25, 0.7952], ["Ta", "2e", 0.712, 0.25, 0.6767], ["S", "2e", 0.0742, 0.25, 0.3306], ["S", "2e", 0.552, 0.25, 0.3849], ["S", "2e", 0.764, 0.25, 0.9326]], "relaxed_in": "r²SCAN", "starting_structure": "a calculated one from the Alexandria database"}, "values": {"plasma_frequency_eV": 1.32, "rms_fermi_velocity_1e5_m_per_s": 2.62, "resistivity_times_mean_free_path_1e-16_ohm_m2": 78.6, "lowest_plasma_frequency_eV": 0.67, "highest_plasma_frequency_eV": 1.93, "resistivity_times_mean_free_path_along_best_axis_1e-16_ohm_m2": 40.3, "resistivity_times_mean_free_path_along_worst_axis_1e-16_ohm_m2": 250, "spin_polarisation_of_current_percent": 7}, "ground_state": {"method": "r²SCAN", "program": "dft", "energy_above_hull_meV_per_atom": 104, "magnetic_order": "ferromagnetic", "kind_of_order_is_decided_in_this_method": false}, "notes_on_the_results": {"notes": ["The plasma frequency is 1.93 eV along b, 1.03 at 9° from [101] and 0.67 at 5° from [10−1], with a root mean square of 1.32.", "The resistivity times λ is 40.3 × 10⁻¹⁶ Ω m² along b, 107 at 6° from [101] and 250 at 8° from [10−1], with a harmonic mean of 78.6.", "The mean plasma frequency is 0.97 eV for the majority spin and 0.90 eV for the minority spin, which add in squares. In these sums the two spins have 0.06 and 0.13 states per eV and atom, with root-mean-square velocities of 3.39 and 2.16 × 10⁵ m/s. With one relaxation time, the current's spin polarisation is 7%, in favour of the majority spin.", "In this method it has few carriers, whose number rests on a slight overlap of the bands, so these figures are only rough.", "The remaining notes are on the crystal's structure and ground state.", "The crystal's relaxation moved far from the starting structure.", "The magnetic order is undecided, since the lowest states are too close to rank with confidence."]}, "run_times": {"this_property": ["r²SCAN single point with band energies, 5 runs (12 atoms, 400 k-points, spin-polarised): from 25 s (bands at 234 k-points) to 59 s (bands at 648 k-points) on 16 vCPUs (AMD EPYC), summing to 3.6 min.", "BoltzTraP2, band interpolation and Boltzmann transport, 3 runs (12 atoms, 7 bands): from 3 s (95 irreducible k-points) to 4 s (648 irreducible k-points) on 4 vCPUs (AMD EPYC), summing to 10 s.", "Together these used 59 vCPU-minutes."]}}